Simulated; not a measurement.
{"series": "Selective deposition: each inhibitor on Co(0001), with a full layer of H in fcc hollows", "what_changes": "the inhibitor", "about": "These values are gathered from the members' own records, and the series may have further members that aren't given here. A pair of members is compared in the methods that have both. The methods disagree on it if two put it in opposite orders, each by more than any stated margin, and it's otherwise too close to tell if one is within that margin. Signs are counted likewise. A percentage is null where the mean size is within the margin. Agreement between methods doesn't show that they're right.", "quantities": [{"quantity": "the whole molecule's adsorption energy, in eV", "methods_and_checks": ["Plane-wave PAW DFT on slabs in the DFT code. Learned potentials proposed the structures, r²SCAN+rVV10 converged them, and any other method is a single point on those. Energies have no zero-point terms. The fastest of the searched reactions is taken for each member, by transition-state theory at 250 °C and 10 Pa, so its sort can change along the series. No rate can exceed the gas's collisions with a site. A star marks what is bound to the surface, and an amorphous face is one small patch, whose sites may not be typical. A product can fall back until its by-product leaves, or until a further step uses it up, which is assumed to take a second. An H atom that splits off an arriving molecule on a metal is assumed not to return. This method's transition states missed our check against measurements: r²SCAN+rVV10 put 18 of 19, mostly of small molecules on silicon and metals, lower against the gas than experiments do, and was off by 0.38 eV on average (76% of their mean size, or 3.7 decades in a rate at 250 °C), and rev-vdW-DF2 by 0.30 eV (59%). A second check judged r²SCAN+rVV10's mean errors by pass marks that we fixed beforehand. Its measurements are mostly of small molecules, and its desorptions mostly of weakly bound ones, near 200 K. The 55 free-energy barriers to desorption from metals were 22% off, mostly too high, which passes, but is no better than guessing one value for all (rev-vdW-DF2 was 30% off, mostly too low, and misses). Without Au and Ag r²SCAN+rVV10's error is 32%, which would miss. The 31 on bare oxides and graphite were 18% off, which passes (rev-vdW-DF2 was 29% off, and misses). The 20 prefactors of desorption were 1.5 decades off, mostly too high, which only just passes, but is no better than guessing one value for all. The 16 free-energy barriers to a first reaction on metals were 26% off, mostly too low, which misses (rev-vdW-DF2 was 26% off, mostly too low, and misses). The 14 free-energy barriers to a layer's decomposition on metals were 51% off, mostly too high, which misses, and is no better than guessing one value for all (rev-vdW-DF2 was 50% off, and misses). The worst was four times too high, in a perfect layer that left its fragments no free site, and 3 more layers gave no value. The 10 chances that a precursor reacts at a collision were 4.2 decades off, too high in 8, which misses, and is no better than guessing one value for all (rev-vdW-DF2 was 4.0 decades off, too high in 8, and misses). About half of those references are our estimates from the dose that saturates a face, whereas the calculation is for its best site. The 12 chances that H₂ or CH₄ reacts at a collision with a metal were 1.6 decades off, too high in 12, which passes (rev-vdW-DF2 was 1.0 decades off, too high in 10, and passes). The 43 full layers' densities were 27% off, which misses. On metals the outcome was right for 42 of 43 molecules that react on heating, and 18 of 27 that leave whole, which misses. Another 5 of its slowest cases hadn't ended. No rate was checked for a precursor of Mo, Ru or Hf, on a native oxide, or for any precursor on a layer. These are calculated steps on ideal slabs, and no forecast of whether or where a film grows, even where the methods agree. A rule that we built on such steps called 22 of 50 published cases of selective deposition rightly (44%), where always saying “no selectivity” gets 25."], "members": [{"member": "BuSH [butanethiol]", "r²SCAN+rVV10": -0.58, "rev-vdW-DF2": -0.53, "optB88-vdW": -0.68}, {"member": "SiMe₃(NMe₂) [(dimethylamino)trimethylsilane]", "note": "A ligand's leaving with one of the face's H wasn't among the sorts that were searched, and its top might be lower.", "r²SCAN+rVV10": -0.64, "rev-vdW-DF2": -0.58, "optB88-vdW": -0.77}, {"member": "aniline", "r²SCAN+rVV10": -0.71, "rev-vdW-DF2": -0.63, "optB88-vdW": -0.78}], "agreement": {"margin": 0.03, "all methods": {"on_each_member's_sign": {"agree": 3, "disagree": 0}, "on_each_pair's_order": {"agree": 2, "disagree": 0, "too_close_to_tell": 1}}, "rev-vdW-DF2 against r²SCAN+rVV10": {"on_each_member's_sign": {"agree": 3, "disagree": 0}, "on_each_pair's_order": {"agree": 3, "disagree": 0}, "mean_difference": 0.0633, "mean_absolute_difference_as_percent_of_the_mean_size": 9.8, "mean_absolute_difference_in_changes_between_members_as_percent_of_their_mean_size": 23.1}, "optB88-vdW against r²SCAN+rVV10": {"on_each_member's_sign": {"agree": 3, "disagree": 0}, "on_each_pair's_order": {"agree": 2, "disagree": 0, "too_close_to_tell": 1}, "mean_difference": -0.1, "mean_absolute_difference_as_percent_of_the_mean_size": 15.5, "mean_absolute_difference_in_changes_between_members_as_percent_of_their_mean_size": 46.2}}}, {"quantity": "the energy of the fastest reaction's top, from the reactants, in eV", "methods_and_checks": ["Plane-wave PAW DFT on slabs in the DFT code. Learned potentials proposed the structures, r²SCAN+rVV10 converged them, and any other method is a single point on those. Energies have no zero-point terms. The fastest of the searched reactions is taken for each member, by transition-state theory at 250 °C and 10 Pa, so its sort can change along the series. No rate can exceed the gas's collisions with a site. A star marks what is bound to the surface, and an amorphous face is one small patch, whose sites may not be typical. A product can fall back until its by-product leaves, or until a further step uses it up, which is assumed to take a second. An H atom that splits off an arriving molecule on a metal is assumed not to return. This method's transition states missed our check against measurements: r²SCAN+rVV10 put 18 of 19, mostly of small molecules on silicon and metals, lower against the gas than experiments do, and was off by 0.38 eV on average (76% of their mean size, or 3.7 decades in a rate at 250 °C), and rev-vdW-DF2 by 0.30 eV (59%). A second check judged r²SCAN+rVV10's mean errors by pass marks that we fixed beforehand. Its measurements are mostly of small molecules, and its desorptions mostly of weakly bound ones, near 200 K. The 55 free-energy barriers to desorption from metals were 22% off, mostly too high, which passes, but is no better than guessing one value for all (rev-vdW-DF2 was 30% off, mostly too low, and misses). Without Au and Ag r²SCAN+rVV10's error is 32%, which would miss. The 31 on bare oxides and graphite were 18% off, which passes (rev-vdW-DF2 was 29% off, and misses). The 20 prefactors of desorption were 1.5 decades off, mostly too high, which only just passes, but is no better than guessing one value for all. The 16 free-energy barriers to a first reaction on metals were 26% off, mostly too low, which misses (rev-vdW-DF2 was 26% off, mostly too low, and misses). The 14 free-energy barriers to a layer's decomposition on metals were 51% off, mostly too high, which misses, and is no better than guessing one value for all (rev-vdW-DF2 was 50% off, and misses). The worst was four times too high, in a perfect layer that left its fragments no free site, and 3 more layers gave no value. The 10 chances that a precursor reacts at a collision were 4.2 decades off, too high in 8, which misses, and is no better than guessing one value for all (rev-vdW-DF2 was 4.0 decades off, too high in 8, and misses). About half of those references are our estimates from the dose that saturates a face, whereas the calculation is for its best site. The 12 chances that H₂ or CH₄ reacts at a collision with a metal were 1.6 decades off, too high in 12, which passes (rev-vdW-DF2 was 1.0 decades off, too high in 10, and passes). The 43 full layers' densities were 27% off, which misses. On metals the outcome was right for 42 of 43 molecules that react on heating, and 18 of 27 that leave whole, which misses. Another 5 of its slowest cases hadn't ended. No rate was checked for a precursor of Mo, Ru or Hf, on a native oxide, or for any precursor on a layer. These are calculated steps on ideal slabs, and no forecast of whether or where a film grows, even where the methods agree. A rule that we built on such steps called 22 of 50 published cases of selective deposition rightly (44%), where always saying “no selectivity” gets 25."], "members": [{"member": "BuSH [butanethiol]", "note": "BuSH → SBu* + H*, by S–H scission.", "r²SCAN+rVV10": 0.23, "rev-vdW-DF2": 0.34, "optB88-vdW": 0.36}, {"member": "SiMe₃(NMe₂) [(dimethylamino)trimethylsilane]", "note": "SiMe₃(NMe₂) → C₅H₁₄NSi* + H*, by C–H scission. A ligand's leaving with one of the face's H wasn't among the sorts that were searched, and its top might be lower.", "r²SCAN+rVV10": 1.34, "rev-vdW-DF2": 1.29, "optB88-vdW": 1.19}, {"member": "aniline", "note": "aniline → NHPh* + H*, by N–H scission.", "r²SCAN+rVV10": 1.4, "rev-vdW-DF2": 1.44, "optB88-vdW": 1.4}], "agreement": {"margin": 0.03, "all methods": {"on_each_member's_sign": {"agree": 3, "disagree": 0}, "on_each_pair's_order": {"agree": 3, "disagree": 0}}, "rev-vdW-DF2 against r²SCAN+rVV10": {"on_each_member's_sign": {"agree": 3, "disagree": 0}, "on_each_pair's_order": {"agree": 3, "disagree": 0}, "mean_difference": 0.0333, "mean_absolute_difference_as_percent_of_the_mean_size": 6.7, "mean_absolute_difference_in_changes_between_members_as_percent_of_their_mean_size": 13.7}, "optB88-vdW against r²SCAN+rVV10": {"on_each_member's_sign": {"agree": 3, "disagree": 0}, "on_each_pair's_order": {"agree": 3, "disagree": 0}, "mean_difference": -0.00667, "mean_absolute_difference_as_percent_of_the_mean_size": 9.4, "mean_absolute_difference_in_changes_between_members_as_percent_of_their_mean_size": 23.9}}}, {"quantity": "the fastest reaction's barrier from the bound molecule, in eV", "methods_and_checks": ["Plane-wave PAW DFT on slabs in the DFT code. Learned potentials proposed the structures, r²SCAN+rVV10 converged them, and any other method is a single point on those. Energies have no zero-point terms. The fastest of the searched reactions is taken for each member, by transition-state theory at 250 °C and 10 Pa, so its sort can change along the series. No rate can exceed the gas's collisions with a site. A star marks what is bound to the surface, and an amorphous face is one small patch, whose sites may not be typical. A product can fall back until its by-product leaves, or until a further step uses it up, which is assumed to take a second. An H atom that splits off an arriving molecule on a metal is assumed not to return. This method's transition states missed our check against measurements: r²SCAN+rVV10 put 18 of 19, mostly of small molecules on silicon and metals, lower against the gas than experiments do, and was off by 0.38 eV on average (76% of their mean size, or 3.7 decades in a rate at 250 °C), and rev-vdW-DF2 by 0.30 eV (59%). A second check judged r²SCAN+rVV10's mean errors by pass marks that we fixed beforehand. Its measurements are mostly of small molecules, and its desorptions mostly of weakly bound ones, near 200 K. The 55 free-energy barriers to desorption from metals were 22% off, mostly too high, which passes, but is no better than guessing one value for all (rev-vdW-DF2 was 30% off, mostly too low, and misses). Without Au and Ag r²SCAN+rVV10's error is 32%, which would miss. The 31 on bare oxides and graphite were 18% off, which passes (rev-vdW-DF2 was 29% off, and misses). The 20 prefactors of desorption were 1.5 decades off, mostly too high, which only just passes, but is no better than guessing one value for all. The 16 free-energy barriers to a first reaction on metals were 26% off, mostly too low, which misses (rev-vdW-DF2 was 26% off, mostly too low, and misses). The 14 free-energy barriers to a layer's decomposition on metals were 51% off, mostly too high, which misses, and is no better than guessing one value for all (rev-vdW-DF2 was 50% off, and misses). The worst was four times too high, in a perfect layer that left its fragments no free site, and 3 more layers gave no value. The 10 chances that a precursor reacts at a collision were 4.2 decades off, too high in 8, which misses, and is no better than guessing one value for all (rev-vdW-DF2 was 4.0 decades off, too high in 8, and misses). About half of those references are our estimates from the dose that saturates a face, whereas the calculation is for its best site. The 12 chances that H₂ or CH₄ reacts at a collision with a metal were 1.6 decades off, too high in 12, which passes (rev-vdW-DF2 was 1.0 decades off, too high in 10, and passes). The 43 full layers' densities were 27% off, which misses. On metals the outcome was right for 42 of 43 molecules that react on heating, and 18 of 27 that leave whole, which misses. Another 5 of its slowest cases hadn't ended. No rate was checked for a precursor of Mo, Ru or Hf, on a native oxide, or for any precursor on a layer. These are calculated steps on ideal slabs, and no forecast of whether or where a film grows, even where the methods agree. A rule that we built on such steps called 22 of 50 published cases of selective deposition rightly (44%), where always saying “no selectivity” gets 25."], "members": [{"member": "BuSH [butanethiol]", "note": "BuSH → SBu* + H*, by S–H scission.", "r²SCAN+rVV10": 0.81, "rev-vdW-DF2": 0.87, "optB88-vdW": 1.05}, {"member": "SiMe₃(NMe₂) [(dimethylamino)trimethylsilane]", "note": "SiMe₃(NMe₂) → C₅H₁₄NSi* + H*, by C–H scission. A ligand's leaving with one of the face's H wasn't among the sorts that were searched, and its top might be lower.", "r²SCAN+rVV10": 1.98, "rev-vdW-DF2": 1.87, "optB88-vdW": 1.96}, {"member": "aniline", "note": "aniline → NHPh* + H*, by N–H scission.", "r²SCAN+rVV10": 2.12, "rev-vdW-DF2": 2.06, "optB88-vdW": 2.17}], "agreement": {"margin": 0.03, "all methods": {"on_each_member's_sign": {"agree": 3, "disagree": 0}, "on_each_pair's_order": {"agree": 3, "disagree": 0}}, "rev-vdW-DF2 against r²SCAN+rVV10": {"on_each_member's_sign": {"agree": 3, "disagree": 0}, "on_each_pair's_order": {"agree": 3, "disagree": 0}, "mean_difference": -0.0367, "mean_absolute_difference_as_percent_of_the_mean_size": 4.7, "mean_absolute_difference_in_changes_between_members_as_percent_of_their_mean_size": 13.0}, "optB88-vdW against r²SCAN+rVV10": {"on_each_member's_sign": {"agree": 3, "disagree": 0}, "on_each_pair's_order": {"agree": 3, "disagree": 0}, "mean_difference": 0.09, "mean_absolute_difference_as_percent_of_the_mean_size": 6.3, "mean_absolute_difference_in_changes_between_members_as_percent_of_their_mean_size": 19.8}}}, {"quantity": "the fastest reaction's effective free-energy barrier G at 250 °C and 10 Pa, in eV, such that its rate for a site is (kT/h) exp(−G/kT)", "methods_and_checks": ["Plane-wave PAW DFT on slabs in the DFT code. Learned potentials proposed the structures, r²SCAN+rVV10 converged them, and any other method is a single point on those. Energies have no zero-point terms. The fastest of the searched reactions is taken for each member, by transition-state theory at 250 °C and 10 Pa, so its sort can change along the series. No rate can exceed the gas's collisions with a site. A star marks what is bound to the surface, and an amorphous face is one small patch, whose sites may not be typical. A product can fall back until its by-product leaves, or until a further step uses it up, which is assumed to take a second. An H atom that splits off an arriving molecule on a metal is assumed not to return. This method's transition states missed our check against measurements: r²SCAN+rVV10 put 18 of 19, mostly of small molecules on silicon and metals, lower against the gas than experiments do, and was off by 0.38 eV on average (76% of their mean size, or 3.7 decades in a rate at 250 °C), and rev-vdW-DF2 by 0.30 eV (59%). A second check judged r²SCAN+rVV10's mean errors by pass marks that we fixed beforehand. Its measurements are mostly of small molecules, and its desorptions mostly of weakly bound ones, near 200 K. The 55 free-energy barriers to desorption from metals were 22% off, mostly too high, which passes, but is no better than guessing one value for all (rev-vdW-DF2 was 30% off, mostly too low, and misses). Without Au and Ag r²SCAN+rVV10's error is 32%, which would miss. The 31 on bare oxides and graphite were 18% off, which passes (rev-vdW-DF2 was 29% off, and misses). The 20 prefactors of desorption were 1.5 decades off, mostly too high, which only just passes, but is no better than guessing one value for all. The 16 free-energy barriers to a first reaction on metals were 26% off, mostly too low, which misses (rev-vdW-DF2 was 26% off, mostly too low, and misses). The 14 free-energy barriers to a layer's decomposition on metals were 51% off, mostly too high, which misses, and is no better than guessing one value for all (rev-vdW-DF2 was 50% off, and misses). The worst was four times too high, in a perfect layer that left its fragments no free site, and 3 more layers gave no value. The 10 chances that a precursor reacts at a collision were 4.2 decades off, too high in 8, which misses, and is no better than guessing one value for all (rev-vdW-DF2 was 4.0 decades off, too high in 8, and misses). About half of those references are our estimates from the dose that saturates a face, whereas the calculation is for its best site. The 12 chances that H₂ or CH₄ reacts at a collision with a metal were 1.6 decades off, too high in 12, which passes (rev-vdW-DF2 was 1.0 decades off, too high in 10, and passes). The 43 full layers' densities were 27% off, which misses. On metals the outcome was right for 42 of 43 molecules that react on heating, and 18 of 27 that leave whole, which misses. Another 5 of its slowest cases hadn't ended. No rate was checked for a precursor of Mo, Ru or Hf, on a native oxide, or for any precursor on a layer. These are calculated steps on ideal slabs, and no forecast of whether or where a film grows, even where the methods agree. A rule that we built on such steps called 22 of 50 published cases of selective deposition rightly (44%), where always saying “no selectivity” gets 25."], "members": [{"member": "BuSH [butanethiol]", "note": "BuSH → SBu* + H*, by S–H scission. In r²SCAN+rVV10 that rate is 10^-3.3 s⁻¹. By r²SCAN+rVV10 at 250 °C its H could return within a second, so its rate holds only if that H is carried off.", "r²SCAN+rVV10": 1.7, "rev-vdW-DF2": 1.82, "optB88-vdW": 1.84}, {"member": "SiMe₃(NMe₂) [(dimethylamino)trimethylsilane]", "note": "SiMe₃(NMe₂) → C₅H₁₄NSi* + H*, by C–H scission. In r²SCAN+rVV10 that rate is 10^-12.9 s⁻¹. By r²SCAN+rVV10 at 250 °C its H could return within a second, so its rate holds only if that H is carried off. A ligand's leaving with one of the face's H wasn't among the sorts that were searched, and its top might be lower.", "r²SCAN+rVV10": 2.7, "rev-vdW-DF2": 2.65, "optB88-vdW": 2.55}, {"member": "aniline", "note": "aniline → NHPh* + H*, by N–H scission. In r²SCAN+rVV10 that rate is 10^-12.7 s⁻¹. By r²SCAN+rVV10 at 250 °C its H could return within a second, so its rate holds only if that H is carried off.", "r²SCAN+rVV10": 2.67, "rev-vdW-DF2": 2.7, "optB88-vdW": 2.66}], "agreement": {"margin": 0.05, "all methods": {"on_each_member's_sign": {"agree": 3, "disagree": 0}, "on_each_pair's_order": {"agree": 2, "disagree": 0, "too_close_to_tell": 1}}, "rev-vdW-DF2 against r²SCAN+rVV10": {"on_each_member's_sign": {"agree": 3, "disagree": 0}, "on_each_pair's_order": {"agree": 2, "disagree": 0, "too_close_to_tell": 1}, "mean_difference": 0.0333, "mean_absolute_difference_as_percent_of_the_mean_size": 2.8, "mean_absolute_difference_in_changes_between_members_as_percent_of_their_mean_size": 17.0}, "optB88-vdW against r²SCAN+rVV10": {"on_each_member's_sign": {"agree": 3, "disagree": 0}, "on_each_pair's_order": {"agree": 2, "disagree": 0, "too_close_to_tell": 1}, "mean_difference": -0.00667, "mean_absolute_difference_as_percent_of_the_mean_size": 4.2, "mean_absolute_difference_in_changes_between_members_as_percent_of_their_mean_size": 29.0}}}]}